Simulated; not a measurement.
{"material": "amorphous Mg₀.₇Al₀.₃O₁.₁₅ on monolayer MoS₂", "family": "amorphous insulators on monolayer channels", "design": {"channel": "MoS2", "host": "Mg", "guest": "Al", "share": 0.3, "nitrogen": 0}, "what": "one periodic stack of amorphous Mg₀.₇Al₀.₃O₁.₁₅ and monolayer MoS₂, with two interfaces", "formula": "Al20Mg46Mo12H8O80S24", "method": "A stack is periodic, with one perfect trigonal prismatic sheet of 12 formula units between the two faces of a film of the insulator. The film was melted and quenched alone by the learned potential PET-MAD, with every mass set to 25 u, and four hydrogens on each face, which extra anions balance (two H₂O in an oxide). Restraints kept it within 21 Å, the anions apart, and each hydrogen on an anion near its face. That potential, with D3's dispersion, laid the sheet on the film and set the stack's height. Then r²SCAN+rVV10 relaxed its atoms for up to about eight steps at Γ, and r²SCAN at one other k-point lined up the sheet and the film's middle by the potentials at their atoms. The insulator's edges are medians over 6 cells of the glass alone, which PET-MAD quenched and r²SCAN relaxed. They are from PBE0 with 1/ε∞ of exact exchange, in one snapshot of PET-MAD's zero-point and 300 K vibrations. The sheet is cut from the 2H crystal, as r²SCAN+rVV10 relaxes that. Its edges are the free sheet's in HSE06, each moved as spin–orbit coupling moves r²SCAN's. The code is our DFT code, but for the crystal, the spin–orbit shifts and the glass's ε∞, which are VASP's.", "check_against_measurements": {"summary": "This method failed its check, against 20 barriers for holes by photoemission on MoS₂ and WS₂ of one or more layers. A change of insulator was 1.31 eV off (root mean square), where 0.5 was allowed and predicting no change gives 1.28. The values were 1.0 eV off, and the worst, one each of TiO₂ and ZnO, 2.5 eV. Three changes of channel on silica were 0.95 eV off, against 0.57. Six conduction edges by internal photoemission were from 0.4 eV too low to 1.4 eV too high. These figures are from before hydrogen was tethered to the anions in the melt. The channel's gap, which the barrier for electrons subtracts, is unchecked, as are the density, the permittivity and the bonds.", "properties": {}}, "caveats": ["The barriers rest on the dipoles of the film's faces, which the potential and the assumed amount of hydrogen set, and the standard errors leave that out. The potential feels no long-range field, and nothing keeps a film unpolarised. So a stack's barriers are for the film's middle, between faces whose own can differ by 2 eV. An insulator that is grown on a sheet may meet it quite differently, and its screening of the sheet's gap isn't included.", "A stack has a gap if r²SCAN gives it over 0.3 eV at its one k-point. The others are averaged in, and the mean is unsound if they are the majority.", "By our own rule, a cell is partly crystallised if its cations' strongest Bragg peak is over half a perfect crystal's. Glassy ones have 0.15 to 0.4 of it, and some lie between.", "The hybrid's gaps of these glasses can miss those of real films by about 2 eV either way. Silica's is 9.9 eV against a measured 8.9 (Afanas'ev and Stesmans, 2000).", "The quick quench leaves defects in some films, such as molecules of water, or silicon with under four anions."], "this_stack": {"electron_barrier_ev": 2.94, "hole_barrier_ev": 1.119, "r2scan_gap_at_one_k_point_ev": 0.981}, "mean_of_all_stacks": {"electron_barrier_ev": 3.014, "hole_barrier_ev": 1.044, "percent_with_a_gap": 100.0}, "partly_crystallised": false, "strongest_bragg_peak_of_the_cations": 0.278, "closest_pair_across_without_hydrogen": {"atoms": "S–O", "angstrom": 2.84}, "hydrogens_on_no_anion": 0, "oxygens_with_two_or_more_hydrogens": 0, "quench_ps": 15.0, "structure_from_learned_potential": {"lattice_angstrom": [[11.0, 0.0, 0.0], [-5.5, 9.526, 0.0], [0.0, 0.0, 25.417]], "sites_fractional": [["Mo", 0.1505, 0.6569, 0.0606], ["S", 0.8192, 0.3242, 0.9988], ["S", 0.8162, 0.3238, 0.1215], ["Mo", 0.3181, 0.9903, 0.06], ["S", 0.9842, 0.657, 0.999], ["S", 0.9826, 0.6573, 0.1214], ["Mo", 0.1503, 0.1568, 0.0602], ["S", 0.818, 0.8242, 0.9983], ["S", 0.8172, 0.8235, 0.1207], ["Mo", 0.3177, 0.49, 0.0606], ["S", 0.9823, 0.1575, 0.9999], ["S", 0.9833, 0.1556, 0.122], ["Mo", 0.4834, 0.8231, 0.0598], ["S", 0.1501, 0.488, 0.0006], ["S", 0.1511, 0.4906, 0.1221], ["Mo", 0.483, 0.3219, 0.059], ["S", 0.1506, 0.9901, 0.9986], ["S", 0.1503, 0.9892, 0.1211], ["Mo", 0.6505, 0.6569, 0.0592], ["S", 0.3164, 0.324, 0.9989], ["S", 0.3188, 0.3235, 0.121], ["Mo", 0.8171, 0.9898, 0.06], ["S", 0.4825, 0.6562, 0.9986], ["S", 0.4844, 0.6581, 0.1209], ["Mo", 0.6511, 0.1585, 0.0595], ["S", 0.3178, 0.8237, 0.9992], ["S", 0.318, 0.8244, 0.1215], ["Mo", 0.8183, 0.4898, 0.0596], ["S", 0.4841, 0.1561, 0.9981], ["S", 0.4841, 0.1574, 0.1209], ["Mo", 0.9828, 0.8227, 0.0598], ["S", 0.6513, 0.4897, 0.9981], ["S", 0.6498, 0.4871, 0.119], ["Mo", 0.9827, 0.3228, 0.0612], ["S", 0.6507, 0.9905, 0.9988], ["S", 0.6499, 0.9916, 0.1195], ["Mg", 0.0172, 0.3051, 0.3396], ["Mg", 0.6412, 0.5556, 0.3525], ["Mg", 0.5559, 0.3656, 0.6749], ["Al", 0.3354, 0.3308, 0.7831], ["O", 0.4177, 0.4534, 0.351], ["Mg", 0.6171, 0.5417, 0.7941], ["Mg", 0.8425, 0.6913, 0.6923], ["O", 0.9714, 0.7648, 0.6167], ["O", 0.7795, 0.8196, 0.6769], ["O", 0.4546, 0.7195, 0.3937], ["O", 0.4796, 0.6477, 0.6534], ["Mg", 0.3053, 0.9281, 0.3711], ["Mg", 0.0025, 0.442, 0.4343], ["O", 0.9413, 0.8704, 0.3873], ["O", 0.5308, 0.1156, 0.557], ["Mg", 0.8697, 0.8366, 0.4594], ["Al", 0.371, 0.5935, 0.3418], ["O", 0.6905, 0.7328, 0.3183], ["O", 0.6424, 0.2077, 0.2799], ["Mg", 0.0468, 0.107, 0.4114], ["O", 0.7644, 0.2365, 0.619], ["O", 0.9773, 0.5297, 0.592], ["O", 0.0478, 0.4406, 0.6929], ["O", 0.1601, 0.7985, 0.3207], ["Al", 0.2018, 0.9195, 0.6977], ["Mg", 0.8493, 0.3424, 0.5519], ["O", 0.3422, 0.098, 0.33], ["O", 0.106, 0.1788, 0.8886], ["O", 0.3251, 0.9421, 0.7452], ["Al", 0.537, 0.2826, 0.5487], ["O", 0.7572, 0.5008, 0.6616], ["O", 0.7838, 0.0073, 0.3458], ["O", 0.2861, 0.8653, 0.4424], ["Al", 0.6499, 0.253, 0.771], ["O", 0.9988, 0.9515, 0.8296], ["O", 0.6265, 0.975, 0.7285], ["O", 0.354, 0.5062, 0.4581], ["O", 0.542, 0.2114, 0.7148], ["Mg", 0.3364, 0.7097, 0.4596], ["Mg", 0.9516, 0.9738, 0.6615], ["Al", 0.4173, 0.6333, 0.8016], ["Mg", 0.0432, 0.8282, 0.7856], ["O", 0.3038, 0.5314, 0.5667], ["Al", 0.1356, 0.5377, 0.5624], ["O", 0.6832, 0.9399, 0.2381], ["Al", 0.8459, 0.8897, 0.3357], ["O", 0.9372, 0.2322, 0.2649], ["O", 0.3004, 0.0088, 0.6439], ["Mg", 0.5917, 0.9326, 0.8102], ["O", 0.2509, 0.9277, 0.8479], ["O", 0.1688, 0.281, 0.7569], ["Al", 0.6461, 0.9455, 0.494], ["Al", 0.7232, 0.236, 0.422], ["O", 0.4126, 0.4792, 0.8249], ["O", 0.4446, 0.3212, 0.6025], ["Al", 0.8023, 0.1107, 0.7359], ["O", 0.1489, 0.585, 0.4933], ["Mg", 0.9139, 0.0632, 0.8649], ["O", 0.3121, 0.5832, 0.7439], ["O", 0.803, 0.2681, 0.7428], ["O", 0.5553, 0.0991, 0.8122], ["Mg", 0.2351, 0.1351, 0.4893], ["O", 0.0776, 0.6669, 0.8025], ["Mg", 0.6121, 0.7998, 0.7015], ["Mg", 0.1807, 0.9617, 0.2761], ["O", 0.5957, 0.7316, 0.7809], ["Mg", 0.4869, 0.335, 0.4262], ["O", 0.8081, 0.5627, 0.3165], ["O", 0.2327, 0.9799, 0.537], ["Mg", 0.5798, 0.7411, 0.2563], ["Mg", 0.4283, 0.7303, 0.5946], ["O", 0.1439, 0.6483, 0.9017], ["Al", 0.2243, 0.7529, 0.8477], ["Al", 0.0781, 0.6903, 0.6267], ["Al", 0.3215, 0.3914, 0.5924], ["Al", 0.4681, 0.0812, 0.2903], ["O", 0.9492, 0.1383, 0.6957], ["Mg", 0.8202, 0.5823, 0.5875], ["O", 0.821, 0.3434, 0.4745], ["O", 0.1125, 0.7316, 0.693], ["Mg", 0.3217, 0.8015, 0.2798], ["Al", 0.3787, 0.0487, 0.8015], ["O", 0.4768, 0.9507, 0.3312], ["Al", 0.3789, 0.5151, 0.696], ["O", 0.3239, 0.1762, 0.8088], ["O", 0.2136, 0.1602, 0.2497], ["Mg", 0.7446, 0.3623, 0.3285], ["O", 0.0329, 0.3457, 0.5512], ["Mg", 0.0226, 0.89, 0.553], ["Mg", 0.1429, 0.6042, 0.7381], ["O", 0.0854, 0.1732, 0.3374], ["Al", 0.6512, 0.0766, 0.5918], ["Mg", 0.1929, 0.3954, 0.5032], ["Mg", 0.9826, 0.1408, 0.5462], ["O", 0.6167, 0.2919, 0.3906], ["O", 0.2723, 0.2336, 0.4154], ["O", 0.687, 0.4083, 0.8005], ["O", 0.2317, 0.2624, 0.5438], ["O", 0.701, 0.4307, 0.5417], ["O", 0.7577, 0.0491, 0.5452], ["Mg", 0.245, 0.1164, 0.5974], ["O", 0.9552, 0.9024, 0.2783], ["Mg", 0.787, 0.8132, 0.8163], ["O", 0.6433, 0.5423, 0.4299], ["O", 0.5175, 0.9313, 0.6263], ["O", 0.7148, 0.9131, 0.8719], ["Mg", 0.8138, 0.6962, 0.2641], ["O", 0.8586, 0.3037, 0.372], ["O", 0.2329, 0.7202, 0.5941], ["Mg", 0.2874, 0.2376, 0.3291], ["Mg", 0.5476, 0.6452, 0.4436], ["O", 0.75, 0.6427, 0.8605], ["O", 0.843, 0.6933, 0.7693], ["O", 0.4623, 0.4308, 0.7291], ["O", 0.9688, 0.6017, 0.4208], ["O", 0.622, 0.0525, 0.4434], ["Mg", 0.3534, 0.9318, 0.5848], ["Mg", 0.0319, 0.0798, 0.7653], ["Mg", 0.0953, 0.7338, 0.4736], ["O", 0.3861, 0.7616, 0.8303], ["O", 0.3905, 0.6704, 0.2809], ["Al", 0.0952, 0.3127, 0.6986], ["O", 0.2484, 0.369, 0.657], ["O", 0.1951, 0.4778, 0.3612], ["Mg", 0.1816, 0.0601, 0.8654], ["O", 0.08, 0.3029, 0.4376], ["O", 0.9174, 0.7217, 0.5072], ["O", 0.0175, 0.0269, 0.4853], ["Mg", 0.7942, 0.5229, 0.4688], ["O", 0.4701, 0.8405, 0.5179], ["O", 0.6514, 0.6331, 0.2216], ["O", 0.0754, 0.9571, 0.7212], ["Mg", 0.8638, 0.5656, 0.8199], ["O", 0.3491, 0.9681, 0.2421], ["Mg", 0.4904, 0.021, 0.6935], ["Mg", 0.7327, 0.0936, 0.2875], ["O", 0.8491, 0.0566, 0.7933], ["O", 0.0417, 0.0456, 0.5972], ["Mg", 0.9799, 0.7017, 0.3582], ["Mg", 0.4314, 0.0257, 0.4854], ["Mg", 0.0194, 0.1054, 0.265], ["O", 0.4451, 0.2209, 0.4887], ["Mg", 0.5964, 0.9172, 0.3805], ["Al", 0.2528, 0.3875, 0.4073], ["O", 0.6923, 0.8365, 0.461], ["Mg", 0.8485, 0.3773, 0.6733], ["H", 0.6731, 0.9608, 0.2021], ["H", 0.6317, 0.5895, 0.1878], ["H", 0.2663, 0.1872, 0.2175], ["H", 0.9398, 0.2851, 0.2345], ["H", 0.1971, 0.6362, 0.9287], ["H", 0.1528, 0.2659, 0.9072], ["H", 0.668, 0.8627, 0.9033], ["H", 0.7112, 0.6172, 0.8952]]}, "structure_after_r2scan": {"lattice_angstrom": [[11.0, 0.0, 0.0], [-5.5, 9.526, 0.0], [0.0, 0.0, 25.417]], "sites_fractional": [["Mo", 0.043, 0.6499, 0.0621], ["S", 0.7095, 0.3162, 0.0002], ["S", 0.7086, 0.3161, 0.1233], ["Mo", 0.2086, 0.9825, 0.063], ["S", 0.8767, 0.6498, 0.0004], ["S", 0.8758, 0.6491, 0.1234], ["Mo", 0.0418, 0.1494, 0.062], ["S", 0.7087, 0.8149, 0.0003], ["S", 0.7087, 0.817, 0.1226], ["Mo", 0.2088, 0.4835, 0.0627], ["S", 0.8763, 0.1501, 1.0], ["S", 0.8744, 0.1486, 0.1231], ["Mo", 0.3751, 0.8167, 0.0622], ["S", 0.0424, 0.4832, 0.0009], ["S", 0.0416, 0.4826, 0.1241], ["Mo", 0.3745, 0.315, 0.0612], ["S", 0.0423, 0.982, 0.001], ["S", 0.0409, 0.9826, 0.124], ["Mo", 0.5423, 0.6494, 0.062], ["S", 0.208, 0.3178, 0.0012], ["S", 0.2088, 0.3157, 0.1235], ["Mo", 0.7084, 0.9827, 0.061], ["S", 0.3759, 0.65, 0.0014], ["S", 0.3764, 0.6506, 0.124], ["Mo", 0.5422, 0.1499, 0.0616], ["S", 0.2087, 0.8175, 0.0012], ["S", 0.2089, 0.816, 0.1243], ["Mo", 0.7092, 0.4824, 0.0616], ["S", 0.3736, 0.1476, 0.0001], ["S", 0.3765, 0.1504, 0.1235], ["Mo", 0.8752, 0.8155, 0.0621], ["S", 0.5423, 0.4825, 0.0], ["S", 0.5398, 0.4797, 0.1218], ["Mo", 0.8756, 0.3163, 0.062], ["S", 0.5409, 0.9824, 0.0], ["S", 0.5427, 0.9841, 0.1229], ["Mg", 0.0432, 0.3044, 0.34], ["Mg", 0.6692, 0.556, 0.3526], ["Mg", 0.5804, 0.3675, 0.6752], ["Al", 0.3602, 0.3352, 0.783], ["O", 0.4485, 0.4562, 0.3486], ["Mg", 0.6405, 0.5449, 0.7932], ["Mg", 0.8691, 0.6954, 0.6917], ["O", 0.9969, 0.7641, 0.6175], ["O", 0.8073, 0.8262, 0.6792], ["O", 0.4813, 0.7214, 0.3909], ["O", 0.5073, 0.6487, 0.6522], ["Mg", 0.3326, 0.9294, 0.37], ["Mg", 0.0258, 0.4421, 0.4353], ["O", 0.9657, 0.868, 0.3856], ["O", 0.5557, 0.1163, 0.5574], ["Mg", 0.8965, 0.8389, 0.4587], ["Al", 0.3998, 0.5937, 0.3393], ["O", 0.7171, 0.7321, 0.3162], ["O", 0.6684, 0.2102, 0.2769], ["Mg", 0.0747, 0.11, 0.4113], ["O", 0.7887, 0.2357, 0.6199], ["O", 0.0012, 0.529, 0.5924], ["O", 0.0727, 0.4455, 0.6936], ["O", 0.1868, 0.7988, 0.3187], ["Al", 0.2268, 0.9226, 0.6979], ["Mg", 0.8728, 0.3407, 0.5519], ["O", 0.3673, 0.0975, 0.3273], ["O", 0.124, 0.1757, 0.8929], ["O", 0.3467, 0.9447, 0.7471], ["Al", 0.5619, 0.2829, 0.5488], ["O", 0.7817, 0.5027, 0.6624], ["O", 0.8081, 0.0056, 0.3414], ["O", 0.31, 0.8659, 0.4412], ["Al", 0.6743, 0.2565, 0.7718], ["O", 0.0246, 0.9547, 0.8291], ["O", 0.6498, 0.9788, 0.7287], ["O", 0.3792, 0.5108, 0.4565], ["O", 0.5656, 0.2143, 0.7161], ["Mg", 0.3608, 0.7101, 0.4584], ["Mg", 0.9773, 0.9796, 0.6612], ["Al", 0.4437, 0.6376, 0.8007], ["Mg", 0.0705, 0.8312, 0.7852], ["O", 0.3282, 0.532, 0.5661], ["Al", 0.1594, 0.5382, 0.5623], ["O", 0.6885, 0.9425, 0.2333], ["Al", 0.8719, 0.8894, 0.3344], ["O", 0.9645, 0.2313, 0.2634], ["O", 0.3286, 0.0109, 0.6448], ["Mg", 0.6172, 0.9372, 0.8098], ["O", 0.2781, 0.9334, 0.8505], ["O", 0.193, 0.2849, 0.7576], ["Al", 0.6715, 0.9482, 0.4927], ["Al", 0.7467, 0.2375, 0.4212], ["O", 0.4348, 0.4827, 0.8255], ["O", 0.4686, 0.322, 0.6024], ["Al", 0.826, 0.1136, 0.7355], ["O", 0.1734, 0.5865, 0.493], ["Mg", 0.9369, 0.0638, 0.8639], ["O", 0.3388, 0.5877, 0.743], ["O", 0.8274, 0.2709, 0.7441], ["O", 0.5801, 0.1034, 0.8136], ["Mg", 0.262, 0.1368, 0.4892], ["O", 0.104, 0.6685, 0.8071], ["Mg", 0.6362, 0.8055, 0.6992], ["Mg", 0.2081, 0.9626, 0.2748], ["O", 0.621, 0.7331, 0.7798], ["Mg", 0.5144, 0.3372, 0.4264], ["O", 0.8342, 0.5621, 0.3143], ["O", 0.2598, 0.9809, 0.537], ["Mg", 0.6095, 0.7476, 0.2553], ["Mg", 0.4529, 0.7303, 0.5937], ["O", 0.2049, 0.6678, 0.9094], ["Al", 0.255, 0.7603, 0.8498], ["Al", 0.1022, 0.688, 0.6282], ["Al", 0.3452, 0.3918, 0.5921], ["Al", 0.4947, 0.0824, 0.2881], ["O", 0.9744, 0.1433, 0.6958], ["Mg", 0.845, 0.582, 0.5878], ["O", 0.8434, 0.344, 0.4739], ["O", 0.137, 0.7343, 0.6947], ["Mg", 0.3506, 0.8025, 0.2789], ["Al", 0.404, 0.0534, 0.8026], ["O", 0.503, 0.9525, 0.3292], ["Al", 0.4048, 0.5183, 0.6952], ["O", 0.3491, 0.1813, 0.8096], ["O", 0.2396, 0.159, 0.2471], ["Mg", 0.7704, 0.362, 0.3272], ["O", 0.0571, 0.3465, 0.5498], ["Mg", 0.0492, 0.8892, 0.5535], ["Mg", 0.1685, 0.6076, 0.7397], ["O", 0.1124, 0.1725, 0.3367], ["Al", 0.6761, 0.0767, 0.5919], ["Mg", 0.2195, 0.3988, 0.5026], ["Mg", 0.0098, 0.1422, 0.5454], ["O", 0.6419, 0.2947, 0.3887], ["O", 0.3002, 0.2376, 0.4145], ["O", 0.7093, 0.4107, 0.802], ["O", 0.2564, 0.2639, 0.5431], ["O", 0.7256, 0.4315, 0.5419], ["O", 0.7821, 0.0507, 0.5443], ["Mg", 0.2714, 0.1174, 0.5977], ["O", 0.979, 0.9028, 0.2757], ["Mg", 0.8129, 0.8179, 0.813], ["O", 0.6696, 0.5452, 0.4298], ["O", 0.543, 0.9304, 0.6264], ["O", 0.7387, 0.9173, 0.872], ["Mg", 0.8397, 0.6964, 0.2629], ["O", 0.8822, 0.3017, 0.3708], ["O", 0.257, 0.72, 0.5949], ["Mg", 0.316, 0.2396, 0.3296], ["Mg", 0.5737, 0.6486, 0.4424], ["O", 0.7746, 0.6491, 0.8602], ["O", 0.8714, 0.697, 0.769], ["O", 0.4864, 0.4338, 0.7294], ["O", 0.9933, 0.6019, 0.4202], ["O", 0.6475, 0.0541, 0.4419], ["Mg", 0.378, 0.9317, 0.5854], ["Mg", 0.0563, 0.0831, 0.7642], ["Mg", 0.1199, 0.7341, 0.4732], ["O", 0.4134, 0.7655, 0.8302], ["O", 0.4178, 0.6696, 0.278], ["Al", 0.1202, 0.3176, 0.6989], ["O", 0.2727, 0.3717, 0.657], ["O", 0.224, 0.4774, 0.3583], ["Mg", 0.2055, 0.0652, 0.8643], ["O", 0.1058, 0.3059, 0.4359], ["O", 0.9428, 0.7231, 0.5068], ["O", 0.0451, 0.0286, 0.484], ["Mg", 0.8195, 0.5254, 0.4691], ["O", 0.4952, 0.8425, 0.5163], ["O", 0.6873, 0.6473, 0.2145], ["O", 0.1014, 0.9618, 0.7208], ["Mg", 0.8864, 0.5691, 0.8198], ["O", 0.3767, 0.9687, 0.2391], ["Mg", 0.5135, 0.0247, 0.6931], ["Mg", 0.7591, 0.0964, 0.2849], ["O", 0.8719, 0.0558, 0.7925], ["O", 0.0676, 0.0458, 0.5967], ["Mg", 0.007, 0.7015, 0.3573], ["Mg", 0.4532, 0.0233, 0.4862], ["Mg", 0.0496, 0.108, 0.265], ["O", 0.4716, 0.2221, 0.4884], ["Mg", 0.6233, 0.9197, 0.3787], ["Al", 0.2789, 0.3905, 0.4065], ["O", 0.7193, 0.8405, 0.4592], ["Mg", 0.872, 0.3784, 0.6738], ["H", 0.6463, 0.9618, 0.2037], ["H", 0.6285, 0.5514, 0.2035], ["H", 0.2955, 0.1833, 0.2157], ["H", 0.9703, 0.2882, 0.2337], ["H", 0.2604, 0.6239, 0.9162], ["H", 0.1755, 0.2717, 0.904], ["H", 0.6914, 0.8612, 0.9023], ["H", 0.7306, 0.6231, 0.8941]]}, "definitions": "The barrier for holes is the channel's valence edge less the insulator's, and that for electrons is the insulator's conduction edge less the channel's. By our own rule, the glass's valence edge passes over one filled level for every 20 anions, which in oxides usually puts it 0.2 to 0.7 eV under the highest, and with nitrogen can put it further. Its conduction edge passes over up to as many empty levels that are spread over fewer than ten atoms.", "run_times": ["r²SCAN and HSE06 on the channel in our DFT code, 2 runs (3 to 12 atoms): 8 to 30 s each on 16 vCPUs (AMD EPYC, Intel Xeon).", "melt, quench and vibrations of the glass with PET-MAD, 6 runs (129 atoms): 3,215 to 3,412 s each on 4 vCPUs (AMD EPYC).", "r²SCAN relaxation of the glass in our DFT code, 6 runs (129 atoms): 93 to 545 s each on 16 vCPUs (AMD EPYC, Intel Xeon).", "levels of the glass in our DFT code, once with HSE06 and twice with dielectric-dependent PBE0, 6 runs (129 atoms): 276 to 616 s each on 16 vCPUs (AMD EPYC, Intel Xeon).", "melt and quench of the film with PET-MAD, 16 runs (154 atoms): 995 to 3,412 s each on 4 vCPUs (AMD EPYC, Intel Xeon).", "relaxation of the sheet on the film with PET-MAD and D3, 16 runs (190 atoms): 307 to 845 s each on 4 vCPUs (AMD EPYC, Intel Xeon).", "r²SCAN+rVV10 relaxation of the stack in our DFT code, 16 runs (190 atoms): 71 to 178 s each on 16 vCPUs (AMD EPYC, Intel Xeon)."]}